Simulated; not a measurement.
{"formula": "Ca4Ni3C5", "space_group": "C2/m", "property": "Seebeck coefficient against doping and temperature", "of": {"carriers": "holes"}, "method": {"name": "Boltzmann equation at a constant relaxation time, on HSE06's bands with spin–orbit coupling, as our own script fitted them to its levels and r²SCAN's", "program": "The DFT code and BoltzTraP2 26.3.1", "known_error": "In our tests on five undoped semimetals at 300 K, it had the wrong sign in two, and missed the measured coefficients by 8 to 79 μV/K, while it gave another, Fe₂VAl, a false gap of about 1 eV. In later tests with the DFT code on ScAs and WSi₂, whose bands overlap by over 1 eV, it had the right signs, and missed their small coefficients by up to 7 μV/K. Our only test on a doped crystal whose bands overlap by over 0.1 eV in r²SCAN was Cu₃SbSe₄, which is really a semiconductor, and there it missed measured coefficients by up to 370 μV/K. Our checks add no k-points between the lines that a note describes, so a value can occasionally be off by several times what they show, above all where many bands cross near an edge, as in a supercell."}, "notes": ["Each mass is that of one parabolic band with as many holes and the same conductivity or Seebeck coefficient. Those are of the holes alone, and count the undoped crystal's own among them.", "The values without an axis are for grains of all orientations side by side. In so low a symmetry the axes are the conductivity's principal ones, which are found anew at each doping and temperature.", "While one sign of carrier conducts, the coefficient depends on how the relaxation time changes with energy, and not on its length. The second set of values has scattering in proportion to the density of states, which in doped crystals missed measurements by more, nearly always falling short, and sometimes had the wrong sign. Among undoped semimetals it had the measured sign in CoSi, NbP, NbAs, TaAs and ScAs, but on r²SCAN's bands not in Fe₂VAl.", "Doping only moves the Fermi level in the static crystal's bands, which is crude at 10²¹ per cm³. Phonon drag and polarons are left out, and whether the crystal can be so doped or so heated isn't calculated."], "caution": "Some of these results are doubtful; see the notes after them.", "structure": {"cell": {"a": 11.049, "b": 3.744, "c": 9.743, "beta": 112.56}, "sites": [["Ca", "4i", 0.1001, 0, 0.3983], ["Ca", "4i", 0.2555, 0, 0.8368], ["Ni", "2a", 0, 0, 0], ["Ni", "4i", 0.4589, 0, 0.163], ["C", "2b", 0, 0.5, 0], ["C", "4i", 0.3277, 0, 0.3888], ["C", "4i", 0.3983, 0, 0.3095]], "relaxed_in": "r²SCAN", "starting_structure": "a calculated one from the Materials Project"}, "values": {"net_doping_per_cm3": [1e+18, 1e+19, 1e+20, 1e+21], "seebeck_coefficient_microvolt_per_K": {"300 K": [0, 0, 0, -2], "600 K": [-7, -7, -6, -5], "900 K": [-16, -16, -15, -7]}, "seebeck_coefficient_with_scattering_by_density_of_states_microvolt_per_K": {"300 K": [-20, -20, -19, -1], "600 K": [-41, -41, -39, -7], "900 K": [-47, -47, -46, -19]}, "seebeck_coefficient_by_axis_microvolt_per_K": {"best conducting": {"300 K": [-21, -21, -23, 31], "600 K": [-44, -44, -46, 51], "900 K": [-64, -64, -66, 67]}, "second": {"300 K": [53, 52, 50, -44], "600 K": [85, 84, 82, -74], "900 K": [100, 99, 97, -92]}, "third": {"300 K": [-24, -24, -24, -36], "600 K": [-47, -47, -48, -65], "900 K": [-67, -68, -69, -86]}}, "conductivity_over_relaxation_time_1e18_per_ohm_m_s": {"300 K": [46, 46, 46, 46], "600 K": [46, 46, 46, 45], "900 K": [48, 48, 47, 45]}, "conductivity_over_relaxation_time_by_axis_1e18_per_ohm_m_s": {"best conducting": {"300 K": [80, 80, 77, 76], "600 K": [80, 80, 77, 73], "900 K": [82, 82, 79, 72]}, "second": {"300 K": [39, 40, 43, 50], "600 K": [41, 41, 44, 50], "900 K": [42, 43, 45, 52]}, "third": {"300 K": [18, 18, 17, 11], "600 K": [18, 18, 17, 12], "900 K": [19, 19, 18, 12]}}, "undoped_seebeck_coefficient_microvolt_per_K": {"300 K": 0, "600 K": -7, "900 K": -16}, "undoped_seebeck_coefficient_with_scattering_by_density_of_states_microvolt_per_K": {"300 K": -20, "600 K": -41, "900 K": -47}, "undoped_seebeck_coefficient_by_axis_microvolt_per_K": {"best conducting": {"300 K": -21, "600 K": -44, "900 K": -64}, "second": {"300 K": 53, "600 K": 85, "900 K": 100}, "third": {"300 K": -24, "600 K": -46, "900 K": -67}}, "undoped_conductivity_over_relaxation_time_1e18_per_ohm_m_s": {"300 K": 46, "600 K": 46, "900 K": 48}, "undoped_conductivity_over_relaxation_time_by_axis_1e18_per_ohm_m_s": {"best conducting": {"300 K": 80, "600 K": 80, "900 K": 82}, "second": {"300 K": 39, "600 K": 41, "900 K": 42}, "third": {"300 K": 18, "600 K": 18, "900 K": 19}}, "undoped_carriers_of_each_sign_per_cm3": {"300 K": 5.1e+20, "600 K": 5.6e+20, "900 K": 6.2e+20}, "fermi_level_below_the_valence_band_top_eV": {"300 K": [0.2, 0.2, 0.21, 0.31], "600 K": [0.19, 0.19, 0.2, 0.31], "900 K": [0.18, 0.18, 0.19, 0.31]}, "conductivity_mass_in_electron_masses": {"300 K": [0.81, 0.81, 0.84, 1.1], "600 K": [0.91, 0.91, 0.94, 1.2], "900 K": [1.0, 1.0, 1.1, 1.3]}, "seebeck_mass_in_electron_masses": {"300 K": [1.1, 1.1, 1.1, 0.86], "600 K": [1.1, 1.0, 1.0, 0.83], "900 K": [0.99, 0.99, 0.98, 0.85]}, "highest_power_factor_over_relaxation_time_1e10_W_per_m_K2_s": {"300 K": null}, "doping_at_that_power_factor_per_cm3": {"300 K": null}, "seebeck_coefficient_at_that_power_factor_microvolt_per_K": {"300 K": null}, "overlap_of_these_bands_eV": 0.51}, "ground_state": {"method": "r²SCAN", "program": "dft", "energy_above_hull_meV_per_atom": 0, "magnetic_order": "none"}, "notes_on_the_results": {"notes": ["The bands are r²SCAN's, corrected by a fit to HSE06's own levels at 51 k-points. Near the edges the fit misses a point that is left out of it by about 12 meV, on average.", "The bands have an overlap of 0.51 eV. A narrow gap or an overlap can change much with the method, and these results with it. HSE06 was made self-consistent on a thin k-mesh, which can widen a narrow gap by about 0.05 eV.", "Within 0.3 eV of their top, the valence bands have maxima at a point near k = (0, 0.46, 0.5) (2 valleys). Here k is in the reciprocal axes of the conventional cell. Valleys with a barrier of under 15 meV between them count as one. Where two bands cross, the interpolation can make the crossing look like a valley.", "The sums count the calculated bands' states within 1.2 eV of the band edges, with BoltzTraP2's limit on the Fermi function's argument (fd._FD_XMAX) set to 60. For the second set, our script finds the mean squared velocity at each energy in bins of 0.005 meV, on up to eight randomly shifted k-meshes.", "BoltzTraP2 interpolated the bands from 3,900 k-points that symmetry leaves distinct, and misses further points near the edges by about 2 meV. The crystal's lattice planes lie up to 9.0 Å apart, so each k-point near a band edge was put on a line of 16 across the zone, at right angles to those planes. As a check, the sums were repeated with lines of half as many, and with a Fourier series that is smoother from one line to the next, and on a coarser mesh of the interpolated bands, each time with other random shifts. That changes the given tables of Seebeck coefficients and conductivities by 2% or less, with a coefficient's size taken as at least 86 μV/K and at most 500. Any that it changes by over 5%, or doesn't give, is null, as is an axis's coefficient wherever its conductivity is. So is any mass or power factor that rests on one, or itself changes by over 10%, or whose best doping isn't settled.", "If the real crystal has a gap, even HSE06 may leave it too narrow or closed, since the structure was relaxed without one, which can move the bonds that set it.", "The undoped crystal's own electrons and holes change the coefficient by 10 μV/K or more up to 10²¹ per cm³ at 300 K, up to 10²¹ at 600 K and up to 10²¹ at 900 K, and the second set's often at heavier doping and lower temperature too. Those values, of which some even have their sign reversed, hang on the overlap, and on giving electrons and holes the same relaxation time.", "The undoped values hang on the overlap, and the coefficient above all on the assumption that electrons and holes have the same relaxation time.", "The highest power factor is sought among the dopings of 10¹⁷ to 10²¹ per cm³ that give the coefficient the carriers' own sign, and leave the Fermi level within 0.5 eV of the overlap. At 600 and 900 K there is no such doping."]}, "run_times": {"this_property": ["r²SCAN+SOC single point with band energies, 11 runs (12 atoms, 288 k-points): from 23 s (bands at 9 k-points) to 46 s (bands at 88 k-points) on 16 vCPUs (AMD EPYC), summing to 6.7 min.", "Gaussian-process model of a hybrid's correction to the bands, 4 runs: 1 s each on 4 vCPUs (Intel Xeon), summing to 4 s.", "HSE06+SOC single point with band energies, 3 runs (12 atoms, 25 k-points, light settings): from 69 s (bands at 12 k-points) to 82 s (bands at 18 k-points) on 16 vCPUs (AMD EPYC), summing to 3.7 min.", "r²SCAN+SOC single point with band energies, 26 runs (12 atoms, 288 k-points): from 56 s to 7.8 min (both of those: bands at 125 k-points) on 16 vCPUs (Intel Xeon), summing to 61 min.", "BoltzTraP2, band interpolation and Boltzmann transport, 4 runs (12 atoms, 8 bands): from 2.2 min (2,314 irreducible k-points) to 5.1 min (3,900 irreducible k-points) on 16 vCPUs, summing to 15 min.", "BoltzTraP2, band interpolation and search for valleys (12 atoms, 8 bands, 671 irreducible k-points): 30 s on 4 vCPUs (AMD EPYC).", "Together these used 23 vCPU-hours."]}}